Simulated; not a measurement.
{"formula": "SrPtV2O8", "space_group": "P-3m1", "property": "refractive index and optical absorption", "method": {"name": "r²SCAN by independent particles, moved to HSE06's gap, without excitons, local fields, phonons or spin–orbit coupling", "program": "dft", "known_error": "In our tests on 54 crystals with direct gaps over 1.2 eV, it missed the refractive index measured below the gap by 3% on average, while Abbe numbers were about a quarter too high, and absorption near the edge was often only half the measured."}, "notes": ["If p, d or f levels of Pt form a band edge, spin–orbit coupling mixes them, which can brighten a weak or forbidden transition, though not one that parity forbids.", "If this gap lies between the filled and the empty d levels of Pt, excitations within that shell can absorb light far below it.", "The onsets share the error of HSE06's gap. We have no test on such crystals, and in our tests on nine compounds of Pd, Pt or Ir without moments, none an oxide, fluoride or chloride, HSE06 missed the measured gap by 0.3 eV on average, either way.", "Coordinates of k are in the reciprocal axes of the conventional cell.", "The remaining notes are on the crystal's structure and ground state.", "In our tests on thirteen oxides of pentavalent V, the gap in r²SCAN was from 13% narrower than the measured one to 30% wider, and more often wider."], "caution": "Some of these results are doubtful; see the notes after them.", "values": {"refractive_index_at_long_wavelengths": 2.13, "electronic_permittivity": 4.52, "refractive_index_at_589_nm": 2.22, "refractive_index_at_589_nm_by_polarisation": {"across c": 2.23, "along c": 2.19}, "birefringence_at_long_wavelengths": 0.006, "birefringence_at_589_nm": 0.041, "abbe_number": 16, "onset_of_direct_absorption_at_1_per_μm_eV": 3.58, "onset_above_band_gap_eV": 0.16, "onset_of_direct_absorption_at_10_per_μm_eV": 3.58, "direct_absorption_at_589_nm_per_μm": 0, "efficiency_of_an_ideal_solar_cell_0.5_μm_thick_by_direct_absorption_percent": 0.9}, "structure": {"cell": {"a": 5.497, "c": 6.803}, "sites": [["Sr", "1a", 0, 0, 0], ["Pt", "1b", 0, 0, 0.5], ["V", "2d", "1/3", "2/3", 0.2453], ["O", "2d", "1/3", "2/3", 0.005], ["O", "6i", 0.1587, 0.8413, 0.3152]], "relaxed_in": "r²SCAN", "starting_structure": "a calculated one from the Alexandria database"}, "ground_state": {"method": "r²SCAN", "program": "dft", "energy_above_hull_meV_per_atom": 51, "magnetic_order": "none"}, "notes_on_the_results": {"notes": ["Every transition is moved up by 1.24 eV, which makes the least direct gap 3.58 eV, as in HSE06. The band gap in HSE06 is 3.41 eV, and without phonons nothing is absorbed between the two.", "The transition across r²SCAN's least direct gap, at a point near k = (0.31, 0.14, 0.5), is weak: its Kane energy 2|p|²/m is 0.22 eV, as a mean over polarisations (0.32 across c and 0.00 along c). The first transition at that point whose mean Kane energy is 1 eV or more lies 1.34 eV higher. But absorption is strong just above that gap, so the transition across the least direct gap doesn't describe the edge.", "The polarisations' onsets lie close together: their spread, from where one reaches 1 per μm to where all do, is 0.05 eV.", "Up to 11 eV, the mean ε₂, smoothed, has 7 peaks, of which the lowest in energy and the most prominent are 2.1 at 3.7 eV, 7.2 at 5.0 eV, 6.4 at 6.1 eV and 7.8 at 7.7 eV.", "Spin–orbit coupling, which is left out, narrows the least direct gap by 0.07 eV, and may move the onsets by as much."]}, "run_times": {"this_property": ["HSE06 single point with band energies (12 atoms, 72 k-points, bands at 3 k-points): 22 s on 16 vCPUs (AMD EPYC).", "r²SCAN single point with independent-particle optics, 2 runs (12 atoms, 100 k-points): 15 s (1 k-point for the optics, 38 empty bands) and 7.0 min (58 empty bands) on 4 vCPUs (AMD EPYC).", "Together these used 35 vCPU-minutes."]}}